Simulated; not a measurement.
{"series": "Capture at the levels of P_Si in hafnon, HfSiO₄", "what_changes": "the charge", "about": "These values are gathered from the members' own records, and the series may have further members that aren't given here. A pair of members is compared in the methods that have both. The methods disagree on it if two put it in opposite orders, each by more than any stated margin, and it's otherwise too close to tell if one is within that margin. Signs are counted likewise. A percentage is null where the mean size is within the margin. Agreement between methods doesn't show that they're right.", "quantities": [{"quantity": "the level above the valence band, in eV", "methods_and_checks": ["DFT, in supercells of 120 to 224 sites, with the screened hybrid HSE06, r²SCAN with 1/ε∞ of exact exchange (DD-r²SCAN), the middle-range hybrid HISS and plain r²SCAN. Each has its own band edges and its own curves, along the line between the two charges' minima. A small v is a vacancy. HSE06's levels passed their lab check, missing 55 measured ones, mostly in Si, Ge and GaN, by 0.13 eV on average (10% of the gap), while HISS's and r²SCAN's failed it. HSE06's differences within a host missed by 0.14 eV, nearly their own mean size, its only three in oxides were about 0.4 eV too shallow, and no gate oxide or silicon nitride was checked."], "members": [{"member": "(+1/0)", "note": "0 is never the stable charge. Its own record has further notes.", "HSE06": 6.68, "DD-r²SCAN": 7.52, "HISS": 7.54, "r²SCAN": 5.7}, {"member": "(0/-1)", "note": "0 is never the stable charge. Its own record has further notes. In P_Si(-1), P has left its site.", "HSE06": 4.78, "DD-r²SCAN": 5.68, "HISS": 5.55, "r²SCAN": 4.03}, {"member": "(-1/-2)", "note": "-2 is never the stable charge. Its own record has further notes. In P_Si(-1), P has left its site. It's outside the gap in r²SCAN.", "HSE06": 7.19, "DD-r²SCAN": 8.0, "HISS": 8.05, "r²SCAN": 6.2}, {"member": "(-2/-3)", "note": "-2 is never the stable charge. Its own record has further notes. In P_Si(-3), P has left its site.", "HSE06": 5.8, "DD-r²SCAN": 6.69, "HISS": 6.6, "r²SCAN": 5.02}, {"member": "(-4/-5)", "note": "-4 is never the stable charge. Its own record has further notes. In P_Si(-4), P has left its site. In P_Si(-5), P has left its site.", "HSE06": 6.52, "DD-r²SCAN": 7.37, "HISS": 7.31, "r²SCAN": 5.66}], "agreement": {"margin": 0.03, "all methods": {"on_each_member's_sign": {"disagree": 0}, "on_each_pair's_order": {"agree": 10, "disagree": 0}}, "DD-r²SCAN against HSE06": {"on_each_member's_sign": {"disagree": 0}, "on_each_pair's_order": {"agree": 10, "disagree": 0}, "mean_difference": 0.858, "mean_absolute_difference_as_percent_of_the_mean_size": 13.9}, "HISS against HSE06": {"on_each_member's_sign": {"disagree": 0}, "on_each_pair's_order": {"agree": 10, "disagree": 0}, "mean_difference": 0.816, "mean_absolute_difference_as_percent_of_the_mean_size": 13.2, "mean_absolute_difference_in_changes_between_members_as_percent_of_their_mean_size": 4.4}, "r²SCAN against HSE06": {"on_each_member's_sign": {"disagree": 0}, "on_each_pair's_order": {"agree": 10, "disagree": 0}, "mean_difference": -0.872, "mean_absolute_difference_as_percent_of_the_mean_size": 14.1, "mean_absolute_difference_in_changes_between_members_as_percent_of_their_mean_size": 11.9}}}, {"quantity": "the mean of the two charges' relaxation energies, in eV", "methods_and_checks": ["DFT, in supercells of 120 to 224 sites, with the screened hybrid HSE06, r²SCAN with 1/ε∞ of exact exchange (DD-r²SCAN), the middle-range hybrid HISS and plain r²SCAN. Each has its own band edges and its own curves, along the line between the two charges' minima. A small v is a vacancy. These missed their lab check: 20 in HSE06, mostly in GaN, were too large by 0.17 eV on average (53% of their mean), as an offset and not a factor, though changes within a host were good to 28%."], "members": [{"member": "(+1/0)", "note": "0 is never the stable charge. Its own record has further notes. HSE06's, DD-r²SCAN's, HISS's and r²SCAN's rest on an extended curve.", "HSE06": 3.07, "r²SCAN": 2.83}, {"member": "(0/-1)", "note": "0 is never the stable charge. Its own record has further notes. In P_Si(-1), P has left its site.", "HSE06": 2.67, "DD-r²SCAN": 2.84, "HISS": 2.94, "r²SCAN": 2.48}, {"member": "(-1/-2)", "note": "-2 is never the stable charge. Its own record has further notes. In P_Si(-1), P has left its site. HSE06's, DD-r²SCAN's, HISS's and r²SCAN's rest on an extended curve.", "DD-r²SCAN": 2.45}, {"member": "(-2/-3)", "note": "-2 is never the stable charge. Its own record has further notes. In P_Si(-3), P has left its site.", "HSE06": 2.09, "DD-r²SCAN": 2.23, "HISS": 2.3, "r²SCAN": 1.92}, {"member": "(-4/-5)", "note": "-4 is never the stable charge. Its own record has further notes. In P_Si(-4), P has left its site. In P_Si(-5), P has left its site.", "HSE06": 1.85, "HISS": 2.06, "r²SCAN": 1.71}]}, {"quantity": "the classical barrier to capturing an electron, in eV, where the level is in the gap and the curves give one under 2.5", "methods_and_checks": ["DFT, in supercells of 120 to 224 sites, with the screened hybrid HSE06, r²SCAN with 1/ε∞ of exact exchange (DD-r²SCAN), the middle-range hybrid HISS and plain r²SCAN. Each has its own band edges and its own curves, along the line between the two charges' minima. A small v is a vacancy. These missed their lab check: half of 16 in HSE06 were 0.12 to 2.3 eV where the measured activation energy is under 0.09, so a high one doesn't show that the real capture is slow."], "members": [{"member": "(+1/0)", "note": "0 is never the stable charge. Its own record has further notes. HSE06's, DD-r²SCAN's, HISS's and r²SCAN's rest on an extended curve."}, {"member": "(0/-1)", "note": "0 is never the stable charge. Its own record has further notes. In P_Si(-1), P has left its site.", "HSE06": 0.01, "HISS": 0.0, "r²SCAN": 0.01}, {"member": "(-1/-2)", "note": "-2 is never the stable charge. Its own record has further notes. In P_Si(-1), P has left its site. HSE06's, DD-r²SCAN's and HISS's rest on an extended curve."}, {"member": "(-2/-3)", "note": "-2 is never the stable charge. Its own record has further notes. In P_Si(-3), P has left its site.", "DD-r²SCAN": 0.07}, {"member": "(-4/-5)", "note": "-4 is never the stable charge. Its own record has further notes. In P_Si(-4), P has left its site. In P_Si(-5), P has left its site."}]}, {"quantity": "the classical barrier to capturing a hole, in eV, where the level is in the gap and the curves give one under 2.5", "methods_and_checks": ["DFT, in supercells of 120 to 224 sites, with the screened hybrid HSE06, r²SCAN with 1/ε∞ of exact exchange (DD-r²SCAN), the middle-range hybrid HISS and plain r²SCAN. Each has its own band edges and its own curves, along the line between the two charges' minima. A small v is a vacancy. These missed their lab check: half of 16 in HSE06 were 0.12 to 2.3 eV where the measured activation energy is under 0.09, so a high one doesn't show that the real capture is slow."], "members": [{"member": "(+1/0)", "note": "0 is never the stable charge. Its own record has further notes."}, {"member": "(0/-1)", "note": "0 is never the stable charge. Its own record has further notes. In P_Si(-1), P has left its site."}, {"member": "(-1/-2)", "note": "-2 is never the stable charge. Its own record has further notes. In P_Si(-1), P has left its site. HSE06's is over 2.5."}, {"member": "(-2/-3)", "note": "-2 is never the stable charge. Its own record has further notes. In P_Si(-3), P has left its site. HSE06's is over 2.5."}, {"member": "(-4/-5)", "note": "-4 is never the stable charge. Its own record has further notes. In P_Si(-4), P has left its site. In P_Si(-5), P has left its site. HSE06's is over 2.5."}]}]}